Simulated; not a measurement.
{"material": "amorphous WO₃", "defect": "H in place of O", "method": "These results are calculated by density functional theory, in the hybrid HSE06 unless a key names another functional. The film is modelled by 6 periodic cells, with no surface, which were chosen from 7 for a low energy and a wide gap. First the learned potential PET-MAD-S 1.6 quenched them from the melt at about 70 K/ps, with springs to keep hot anions from pairing. r²SCAN then aged each by keeping whichever of over 100 local disturbances lowered it, and r²SCAN+rVV10 relaxed it to zero stress. Plain r²SCAN then relaxed its atoms once more. Each site is a random O atom of a cell. The film only relaxes about the defect, and isn't melted or annealed with it, so an impurity that was there during growth may be bonded otherwise. Our plane-wave PAW DFT code relaxed each charge at fixed volume and spin, first in r²SCAN (500 eV) from distorted starts and from the neighbouring charges' structures, and then in HSE06 (450 eV) from the best of those, at Γ. Spin–orbit coupling and zero-point motion are left out. Charged cells have Kumagai and Oba's correction, and vertical levels that of Gake et al., both in our own code, with the film's dielectric constants from perturbation theory in r²SCAN, at Γ in one to three of its cells.", "known_error": "In our tests, mostly on vacancies, H and main-group guests in oxides and nitrides, a site's thermodynamic level in HSE06 moved by 0.05 eV in VASP at the same structures (root mean square), by 0.2 in a cell four times as large, and by 0.2 with 60% more starts, which moved a mean of six sites by 0.1. Most hardly moved, and a few by 1 eV or more. Those starts moved HSE06's vertical levels by 0.4 eV, and formation energies in both HSE06 and r²SCAN by 0.2, apart from two sites in Si₃N₄. Where we compared them, HSE06's gaps of such cells lay from about 1.5 eV under measured ones (SiO₂ and AlN) to about 1 over (Nb₂O₅), so whether a level near an edge is in a real film's gap isn't settled.", "check_against_measurements": "In HSE06, eleven vertical levels in amorphous oxides were 0.9 eV from measured absorption, photoemission and detrapping energies (root mean square), which misses our bar of 0.6, though an absorption also has the attraction that these leave out. The error in a change was 1.2 eV, against 2.1 for predicting none. HSE06's thermodynamic levels in two silicate glasses failed against redox potentials in melts: under 80% of pairs were in order, and changes were worse than predicting none. A melt compensates each charge and these cells don't, and the errors follow the defect's charge, by about 1 eV for each unit.", "definitions": "A level is the Fermi level at which two relaxed charges are equal in energy, whatever barrier lies between them. A vertical level keeps the atoms of its first charge, and has no attraction between electron and hole. Each method's edges are its own highest filled and lowest empty levels of the same cell with nothing added. They can be tail states, and they and the film's own traps can lie on the miscoordinated atoms that a fast quench leaves. U is the level at which a charge gains an electron less that at which it loses one. It is given only at sites where every carrier is on or beside the defect, so its mean needn't be the difference of the mean levels. A carrier counts as spread if under about half of it lies in a sphere of 15 atoms' volume. So small a cell can't hold a shallow, hydrogen-like state. A state with no unpaired electron is spin-restricted. Each method has its own state of each charge, which is the lowest that it found, except that one with a spread carrier has to be 0.7 eV lower to count, and one with a carrier trapped elsewhere 0.5 eV. Charges that weren't tried can be lower, as the film itself can trap further carriers. A bond is any contact within 0.45 Å of the covalent radii's sum that no third atom bridges at over 80°. Formation energies have the Fermi level at the method's own valence edge, and exchange atoms with H₂ molecules and O₂ molecules. They leave out what the glass itself gained, where undoing the defect shows a gain. An atom's spin or share is that in its Voronoi cell.", "charges_tried": ["+1", "0", "−1"], "site": "3 of 6", "place_angstrom": [5.36, 11.27, 7.78], "bonds_of_the_O_that_was_there_in_r2scan": "W at 1.84, W at 2.00 Å", "the_host_cells_atoms_by_number_of_bonds_in_r2scan": {"O": {"1": 17, "2": 60, "3": 4}, "W": {"5": 13, "6": 14}}, "structure_before_relaxing_made_from_the_r2scan_host": {"lattice_angstrom": [[13.076, 2.743, 0.456], [2.852, 10.944, 2.184], [0.395, 2.059, 14.539]], "positions_angstrom": {"O1": [8.55, 12.13, 15.22], "O2": [10.51, 5.98, 4.17], "O3": [5.85, 3.83, 6.12], "O4": [2.91, 10.72, 3.11], "O5": [12.76, 9.62, 3.88], "O6": [4.72, 9.64, 12.73], "O7": [7.08, 9.39, 11.33], "O8": [12.87, 6.83, 3.3], "O9": [10.05, 4.89, 6.62], "O10": [13.39, 7.77, 11.85], "O11": [3.62, 7.99, 7.64], "O12": [4.78, 4.95, 12.53], "O13": [14.14, 7.93, 5.31], "O14": [7.73, 2.81, 4.44], "O15": [4.32, 8.75, 2.22], "O16": [4.28, 4.92, 7.91], "O17": [10.1, 7.51, 7.58], "O18": [7.68, 4.61, 8.01], "O19": [5.98, 8.4, 14.82], "O20": [10.49, 11.22, 4.57], "O21": [10.87, 10.92, 14.27], "O22": [13.02, 7.49, 15.55], "O23": [7.53, 10.27, 8.55], "O24": [6.2, 11.68, 1.29], "O25": [10.71, 8.49, 5.16], "O26": [15.04, 8.64, 7.47], "O27": [14.76, 5.8, 6.96], "O28": [2.77, 11.97, 0.78], "O29": [8.43, 6.86, 5.55], "O30": [8.42, 12.11, 6.99], "O31": [10.35, 10.4, 7.93], "O32": [9.4, 5.57, 13.91], "O33": [11.16, 7.65, 13.64], "O34": [6.84, 6.98, 10.2], "O35": [11.23, 9.99, 1.83], "O36": [4.05, 6.64, 10.38], "O37": [4.61, 10.13, 0.04], "O38": [5.66, 3.57, 2.86], "O39": [11.34, 9.56, 16.38], "O40": [10.44, 7.19, 16.1], "O41": [0.83, 9.67, 4.92], "O42": [7.0, 10.67, 13.68], "O43": [9.21, 9.17, 3.04], "O44": [5.45, 9.0, 9.21], "O45": [8.83, 9.38, 15.59], "O46": [13.3, 12.42, 14.07], "O47": [3.81, 6.3, 5.14], "O48": [15.44, 7.12, 3.03], "O49": [1.76, 12.27, 4.91], "O50": [2.87, 2.23, 1.25], "O51": [5.73, 6.54, 6.66], "O52": [5.84, 4.56, 9.98], "O53": [6.24, 2.3, 8.39], "O54": [7.56, 7.81, 7.87], "O55": [4.88, 6.03, 2.67], "O56": [3.48, 8.89, 4.68], "O57": [11.6, 9.11, 10.33], "O58": [13.94, 6.94, 9.09], "O59": [14.42, 9.64, 10.0], "O60": [1.92, 9.33, 0.82], "O61": [5.92, 7.24, 12.45], "O62": [7.08, 13.35, 13.02], "O63": [12.45, 8.51, 8.16], "O64": [5.74, 9.25, 6.57], "O65": [8.31, 8.07, 13.43], "O66": [9.14, 8.62, 9.79], "O67": [13.09, 9.58, 13.94], "O68": [2.41, 6.97, 3.1], "O69": [7.97, 9.53, 5.87], "O70": [7.37, 4.7, 1.19], "O71": [2.16, 5.14, 13.46], "O72": [14.06, 10.79, 16.21], "O73": [3.77, 3.1, 4.56], "O74": [3.19, 10.45, 9.34], "O75": [5.96, 7.81, 4.36], "O76": [6.43, 11.79, 5.38], "O77": [2.98, 10.42, 6.64], "O78": [14.33, 4.87, 4.31], "O79": [12.19, 6.49, 6.43], "O80": [4.96, 5.92, 14.9], "W81": [13.32, 8.36, 10.1], "W82": [6.05, 2.9, 4.58], "W83": [6.25, 8.97, 13.02], "W84": [6.11, 3.97, 8.11], "W85": [6.86, 12.35, 14.35], "W86": [5.43, 5.96, 11.06], "W87": [10.3, 6.44, 6.01], "W88": [4.3, 7.65, 3.67], "W89": [3.29, 2.5, -0.5], "W90": [7.25, 8.71, 9.65], "W91": [13.79, 7.16, 7.08], "W92": [2.29, 10.52, 4.94], "W93": [5.59, 4.89, 1.45], "W94": [12.93, 7.74, 13.76], "W95": [9.77, 10.81, 15.77], "W96": [3.7, 6.34, 6.94], "W97": [1.13, 5.73, 3.07], "W98": [10.63, 8.91, 8.68], "W99": [15.82, 5.36, 3.66], "W100": [10.87, 9.71, 3.89], "W101": [6.96, 7.74, 6.19], "W102": [11.5, 5.9, 2.62], "W103": [9.32, 7.13, 14.56], "W104": [7.03, 10.77, 6.8], "W105": [12.69, 11.17, 15.01], "W106": [3.22, 10.26, 1.34], "W107": [4.17, 9.89, 8.09], "H108": [5.36, 11.27, 7.78]}}, "gap_in_hse06_ev": 3.6, "gap_in_r2scan_ev": 2.44, "levels": [{"charges": "+1/0", "above_valence_edge_in_hse06_ev": 3.4, "below_conduction_edge_in_hse06_ev": 0.2, "above_valence_edge_in_r2scan_ev": 2.25, "notes_on_hse06": ["Here the spin changes on the atoms beside the H, and hardly on the H itself."]}, {"charges": "0/−1", "above_valence_edge_in_hse06_ev": 3.17, "below_conduction_edge_in_hse06_ev": 0.42, "above_valence_edge_in_r2scan_ev": 2.47, "notes_on_hse06": ["Here a carrier lies mainly on the film's atoms beyond the defect's first neighbours at charge −1, in a trap that the film has anyway or that the defect made."]}, {"charges": "+1/−1", "above_valence_edge_in_hse06_ev": 3.28, "below_conduction_edge_in_hse06_ev": 0.31, "above_valence_edge_in_r2scan_ev": 2.36, "notes_on_hse06": ["Here a carrier lies mainly on the film's atoms beyond the defect's first neighbours at charge −1, in a trap that the film has anyway or that the defect made."]}], "vertical_levels": [{"from_charge": "0", "to_charge": "+1", "above_valence_edge_in_hse06_ev": 2.52, "below_conduction_edge_in_hse06_ev": 1.08}], "states_in_hse06": [{"charge": "+1", "unpaired_electrons": 0, "lowest_of_the_charges_tried_at_fermi_levels": "below 3.28 eV", "formation_energy_in_hse06_ev": 0.02, "formation_energy_in_r2scan_ev": 1.2, "correction_included_in_hse06_ev": -0.01, "bonds_of_the_added_H": "W at 1.70 Å", "unpaired_electrons_tried_in_either_method": [0], "starts": {"HSE06": 1, "r²SCAN": 8}, "largest_force_ev_per_angstrom": 0.033, "relaxed_positions_of_atoms_that_moved_over_0.15_angstrom": {"O1": [8.68, 12.09, 15.05], "O3": [6.07, 3.73, 6.13], "O6": [4.61, 9.79, 12.64], "O7": [6.92, 9.53, 11.21], "O9": [9.99, 5.04, 6.65], "O14": [7.96, 2.94, 4.35], "O15": [4.17, 8.73, 2.18], "O16": [4.44, 4.85, 7.83], "O17": [10.04, 7.7, 7.55], "O18": [7.81, 4.61, 8.11], "O20": [10.57, 11.2, 4.43], "O21": [11.09, 10.91, 14.2], "O23": [7.34, 10.54, 8.37], "O24": [6.46, 11.7, 1.35], "O26": [15.1, 8.48, 7.55], "O27": [14.61, 5.7, 7.03], "O30": [8.72, 12.13, 6.67], "O31": [10.45, 10.53, 7.99], "O32": [9.39, 5.69, 13.77], "O34": [6.71, 7.13, 10.12], "O37": [4.67, 10.27, 0.19], "O38": [5.83, 3.78, 2.91], "O43": [9.3, 9.17, 2.89], "O44": [5.32, 9.2, 9.15], "O45": [9.09, 9.36, 15.35], "O46": [13.58, 12.38, 14.08], "O48": [15.52, 7.1, 3.16], "O53": [6.39, 2.31, 8.52], "O54": [7.46, 8.01, 7.83], "O61": [5.77, 7.37, 12.34], "O64": [5.91, 9.44, 6.42], "O65": [8.28, 8.08, 13.24], "O66": [9.02, 8.87, 9.73], "O67": [13.25, 9.54, 13.93], "O69": [8.28, 9.48, 5.74], "O70": [7.42, 4.82, 1.09], "O71": [2.2, 4.99, 13.53], "O73": [3.93, 2.99, 4.58], "O74": [2.79, 10.21, 9.49], "O77": [2.85, 10.35, 6.71], "O78": [14.47, 4.83, 4.39], "W82": [6.28, 2.97, 4.51], "W83": [6.14, 9.13, 12.81], "W84": [6.26, 3.95, 8.13], "W87": [10.21, 6.57, 6.01], "W88": [3.98, 7.56, 3.54], "W90": [7.19, 8.73, 9.43], "W91": [13.72, 7.11, 7.2], "W93": [5.64, 5.02, 1.34], "W95": [9.93, 10.85, 15.62], "W97": [0.94, 5.41, 3.17], "W101": [6.79, 7.85, 5.88], "W102": [11.31, 5.76, 2.56], "W103": [9.29, 7.25, 14.39], "W104": [7.43, 10.74, 6.59], "W105": [12.9, 11.13, 14.97], "W107": [3.82, 9.75, 8.26], "H108": [4.64, 11.21, 8.02]}}, {"charge": "0", "unpaired_electrons": 1, "carriers": "on or beside the defect", "formation_energy_in_hse06_ev": 3.42, "formation_energy_in_r2scan_ev": 3.45, "bonds_of_the_added_H": "W at 1.70 Å", "atoms_with_most_spin": [{"atom": "W107", "spin": 0.51, "from_the_added_atom_angstrom": 1.7, "bonds": "O at 1.66, H at 1.70, O at 1.93, O at 1.94, O at 2.05 Å"}, {"atom": "W92", "spin": 0.13, "from_the_added_atom_angstrom": 4.0, "bonds": "O at 1.67, O at 1.82, O at 1.87, O at 1.97, O at 2.00 Å"}], "other_minima": [{"uncorrected_energy_over_this_in_hse06_ev": -0.29, "unpaired_electrons": 1, "carriers": "some trapped elsewhere in the film"}], "unpaired_electrons_tried_in_either_method": [1], "starts": {"HSE06": 2, "r²SCAN": 10}, "largest_force_ev_per_angstrom": 0.022, "relaxed_positions_of_atoms_that_moved_over_0.15_angstrom": {"O1": [8.66, 12.07, 15.09], "O3": [6.03, 3.7, 6.15], "O6": [4.62, 9.77, 12.64], "O7": [6.95, 9.48, 11.24], "O9": [9.98, 5.08, 6.65], "O11": [3.64, 7.87, 7.54], "O14": [7.94, 2.91, 4.4], "O15": [4.18, 8.73, 2.19], "O16": [4.43, 4.86, 7.86], "O17": [10.04, 7.72, 7.54], "O18": [7.78, 4.53, 8.11], "O20": [10.55, 11.24, 4.39], "O21": [11.05, 10.92, 14.19], "O23": [7.33, 10.53, 8.39], "O24": [6.44, 11.68, 1.37], "O26": [15.09, 8.5, 7.54], "O27": [14.6, 5.73, 7.05], "O30": [8.68, 12.12, 6.67], "O31": [10.45, 10.55, 8.04], "O37": [4.67, 10.26, 0.19], "O38": [5.84, 3.78, 2.94], "O41": [0.7, 9.78, 4.94], "O43": [9.3, 9.15, 2.9], "O44": [5.34, 9.1, 9.16], "O45": [9.06, 9.34, 15.36], "O46": [13.55, 12.36, 14.07], "O53": [6.31, 2.26, 8.52], "O54": [7.44, 7.97, 7.83], "O61": [5.77, 7.35, 12.38], "O64": [5.88, 9.43, 6.45], "O65": [8.28, 8.05, 13.26], "O66": [9.0, 8.85, 9.71], "O67": [13.23, 9.54, 13.9], "O69": [8.24, 9.48, 5.76], "O71": [2.22, 5.0, 13.51], "O73": [3.91, 3.02, 4.58], "O74": [2.74, 10.16, 9.5], "O77": [2.81, 10.36, 6.68], "W82": [6.27, 2.96, 4.53], "W83": [6.15, 9.1, 12.82], "W87": [10.21, 6.61, 6.02], "W88": [3.97, 7.57, 3.56], "W90": [7.09, 8.68, 9.43], "W91": [13.71, 7.14, 7.21], "W93": [5.64, 5.01, 1.37], "W95": [9.93, 10.82, 15.63], "W97": [0.94, 5.43, 3.16], "W98": [10.56, 9.04, 8.75], "W101": [6.78, 7.84, 5.9], "W102": [11.31, 5.77, 2.59], "W103": [9.29, 7.22, 14.41], "W104": [7.38, 10.73, 6.61], "W105": [12.88, 11.11, 14.96], "W107": [3.78, 9.8, 8.25], "H108": [4.65, 11.25, 8.11]}}, {"charge": "−1", "unpaired_electrons": 2, "carriers": "some trapped elsewhere in the film", "lowest_of_the_charges_tried_at_fermi_levels": "above 3.28 eV", "formation_energy_in_hse06_ev": 6.59, "formation_energy_in_r2scan_ev": 5.93, "correction_included_in_hse06_ev": 0.07, "bonds_of_the_added_H": "W at 1.70 Å", "atoms_with_most_spin": [{"atom": "W87", "spin": 0.51, "from_the_added_atom_angstrom": 5.9, "bonds": "O at 1.67, O at 1.95, O at 1.97, O at 1.99, O at 1.99, O at 2.23 Å"}, {"atom": "W106", "spin": 0.48, "from_the_added_atom_angstrom": 7.0, "bonds": "O at 1.67, O at 1.90, O at 1.92, O at 1.93, O at 2.02 Å"}, {"atom": "W94", "spin": 0.13, "from_the_added_atom_angstrom": 7.9, "bonds": "O at 1.79, O at 1.83, O at 1.84, O at 1.91, O at 1.96, O at 2.35 Å"}, {"atom": "W102", "spin": 0.12, "from_the_added_atom_angstrom": 5.9, "bonds": "O at 1.80, O at 1.81, O at 1.84, O at 1.96, O at 1.99, O at 2.07 Å"}], "other_minima": [{"uncorrected_energy_over_this_in_hse06_ev": 0.07, "unpaired_electrons": 2}, {"uncorrected_energy_over_this_in_hse06_ev": 0.2, "unpaired_electrons": 0}], "unpaired_electrons_tried_in_either_method": [0, 2], "starts": {"HSE06": 4, "r²SCAN": 12}, "largest_force_ev_per_angstrom": 0.035, "relaxed_positions_of_atoms_that_moved_over_0.15_angstrom": {"O1": [8.66, 12.09, 15.1], "O3": [6.04, 3.69, 6.14], "O4": [2.7, 10.62, 3.11], "O6": [4.63, 9.8, 12.67], "O7": [6.94, 9.53, 11.23], "O14": [7.91, 2.89, 4.35], "O15": [4.18, 8.69, 2.2], "O16": [4.42, 4.82, 7.86], "O17": [10.06, 7.71, 7.58], "O20": [10.54, 11.22, 4.41], "O21": [11.04, 10.94, 14.21], "O23": [7.34, 10.55, 8.39], "O24": [6.48, 11.71, 1.36], "O26": [15.1, 8.52, 7.59], "O27": [14.67, 5.73, 7.09], "O30": [8.65, 12.1, 6.68], "O31": [10.44, 10.54, 7.94], "O34": [6.75, 7.13, 10.14], "O37": [4.7, 10.29, 0.18], "O38": [5.78, 3.71, 2.9], "O44": [5.34, 9.21, 9.16], "O45": [9.06, 9.35, 15.38], "O46": [13.54, 12.31, 14.06], "O53": [6.4, 2.32, 8.54], "O54": [7.44, 8.01, 7.83], "O58": [13.79, 6.94, 9.2], "O60": [1.9, 9.32, 0.6], "O61": [5.79, 7.37, 12.36], "O63": [12.46, 8.66, 8.23], "O64": [5.86, 9.44, 6.47], "O66": [9.02, 8.89, 9.72], "O67": [13.23, 9.52, 13.96], "O69": [8.22, 9.47, 5.73], "O71": [2.2, 4.97, 13.51], "O73": [3.9, 2.99, 4.6], "O74": [2.82, 10.23, 9.41], "O79": [12.14, 6.56, 6.56], "W82": [6.24, 2.93, 4.51], "W83": [6.17, 9.13, 12.84], "W88": [3.99, 7.57, 3.59], "W90": [7.2, 8.74, 9.45], "W91": [13.73, 7.11, 7.21], "W95": [9.92, 10.83, 15.65], "W97": [0.93, 5.44, 3.18], "W101": [6.8, 7.8, 5.93], "W102": [11.32, 5.78, 2.56], "W103": [9.29, 7.22, 14.43], "W104": [7.34, 10.7, 6.59], "W105": [12.88, 11.07, 14.97], "W107": [3.87, 9.78, 8.19], "H108": [4.74, 11.24, 8.04]}}]}